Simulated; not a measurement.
{"title": "Electromigration: the electrons' wind on dissolved Al as it jumps into a vacancy of Cu", "method": "Plane-wave PAW DFT, at 570 eV with a Fermi–Dirac smearing of 0.1 eV and no spin–orbit coupling, in a cell of 64 sites at the cold lattice. r²SCAN relaxed this named jump's ends, from shaken starts, and its path, by a nudged elastic band of five images, and searched its start and top for lower electronic states. Other routes through the crystal weren't searched here. On a spline through that band, and with no further relaxation, 9 images (half of them by symmetry) gave self-consistent Hamiltonians on 5×5×5 k-points, which the program projected on s, p and d orbitals on 2×2×2. The highest energy is that of a parabola through the top three. The wind is from our own script, and not from that program. It sets each Hamiltonian into the infinite crystal, solves for the scattered waves at the Fermi level (broadened by 0.06 eV) to all orders, fills them as a current would with one relaxation time for all, and sums their work on the atom and its yielding neighbours. Between images it interpolates the Hamiltonians by a cubic, and takes more points of that wherever the force peaks. PBEsol, RPBE and LAK take the same path, scaled to each one's own volume of the crystal, and start from the same spin state. This is a jump in the bulk, whereas atoms in a thin line mostly move along its boundaries and faces. LAK's energies aren't given.", "our tests": "From cells of 64 sites to ones of 108 or 125, r²SCAN's K changed by 1 to 11% for the own atoms of Al, Cu and Mo, by 9 µΩ·cm (over half of a value near zero) for Rh's, and by 40% for Ni in NiAl. From about 100 sites to twice as many, it changed by 7% for that jump and by 4% for one of Al in CuAl2. Twice as many images changed it by 2% or less for Mn in Cu and Nb in Al3Nb, by 3 and 12 µΩ·cm (17% and nearly all, of values near zero) for Ir in IrAl and Rh in RhSi, and by 6 to 48% for Co in Cu, Rh, Ir, W and Co2Si, whose electronic state seems to switch on the way. A band of 11 images changed it by at most 5% in five crooked jumps, and twice the broadening raised Mo's by 11%. On unrelaxed jumps in PBEsol, a rough second route through the program's own linear response gave the force at the top within about 15% in Cu and Al and 35% in Mo. The single relaxation time is untested, and matters most where electrons and holes nearly cancel.", "lab check": "This method missed its lab check. Against 14 firmly measured effective charges times resistivities, nearly all in noble or simple metals, the main method had the wrong sign in 1 (sodium, whose cold cell distorted), and erred by a factor of 1.7 on average, with a wrong sign counted as tenfold. Against 14 less certain ones it had the wrong sign in 4, and the factor was 3.3. In transition metals its sign was wrong in 3 of 4. Most measurements include the direct force, and laboratories differ severalfold. We found none for Ru, Mo, Rh, Ir, W or a compound.", "host": {"formula": "Cu", "structure": "fcc", "space group": "Fm-3m (225)", "a, b and c in r²SCAN, Å": [3.576, 3.576, 3.576]}, "jump": {"sites": "from the Cu site to another", "length, Å": 2.53, "in units of a, b and c": [0.0, 0.5, 0.5]}, "result": {"about": "K is the current's work over the whole jump, divided by the jump's length, the charge e and the current density. It's negative where the atom is pushed along the electrons' flow, towards the anode, and K over the metal's resistivity is the wind's part of this jump's effective charge Z*. The field's direct force isn't in it. An element's measured Z* combines all the jumps that carry it through the crystal, and a solute's also has the flow of vacancies around it.", "the wind's coefficient K, in µΩ·cm, for a current along the jump": {"r²SCAN": -116, "PBEsol": -100, "RPBE": -125, "LAK": -154}, "K with the Fermi level 0.05 eV lower and higher, in r²SCAN": [-115, -118], "direction": "As calculated, with the current along the jump, the wind pushes it along the electrons' flow in each method, and their range is 44% of their mean.", "the size of its mean force at 10 MA/cm², in r²SCAN, eV/µm": 0.12, "the highest energy over the start, with no current, eV": {"r²SCAN": 0.66, "PBEsol": 0.59, "RPBE": 0.56}, "rates": {"about": "The common logarithm of (kT/h) exp(−E/kT), per second, for this jump once the vacancy is there, with the highest energy as E. The prefactor is assumed, so it may be a power of ten or two off. In our tests, larger cells changed such barriers by up to 7%, or by up to about 2.5 powers of ten at 105 °C.", "105 °C": {"r²SCAN": 4.1, "PBEsol": 5.0, "RPBE": 5.4}, "400 °C": {"r²SCAN": 8.2, "PBEsol": 8.7, "RPBE": 9.0}}}, "along the path, in r²SCAN": {"the atom's progress along the jump at each image, Å": [0.07, 0.31, 0.6, 0.94, 1.27, 1.6, 1.93, 2.23, 2.46], "energy at each image, eV": [0.0, 0.08, 0.3, 0.55, 0.66, 0.55, 0.3, 0.08, 0.0], "K in each stretch between images, µΩ·cm": [-95, -112, -132, -144, -144, -132, -112, -96], "its nearest atoms in r²SCAN, Å": {"at the start": ["4 Cu at 2.51", "2 Cu at 2.53", "4 Cu at 2.57", "1 Cu at 2.60"], "at the top": ["4 Cu at 2.35", "4 Cu at 2.73"]}, "the whole defect's resistivity, µΩ·cm per at.%": {"by our script, with Ziman's formula, along the jump": {"at the start": 2.82, "at the middle image": 3.73}, "at the start, as a mean over directions": {"by that formula": 2.5, "by the program's own solver, in r²SCAN": 2.33}}}, "series": ["The electrons' wind on dissolved Al in conductors for wiring", "The electrons' wind on atoms that jump 2.53 Å into a vacancy of Cu"], "structures, in r²SCAN": {"crystal": {"primitive vectors, Å": [[0.0, 1.7879, 1.7879], [1.7879, 0.0, 1.7879], [1.7879, 1.7879, 0.0]], "atoms, Å": ["Cu 0 0 0"], "supercell, in primitive vectors": [[4, 0, 0], [0, 4, 0], [0, 0, 4]]}, "the jump's two sites, Å": [[0.0, 0.0, 0.0], [0.0, 1.7879, 1.7879]], "the atom and its nearest at the start, from its first site": ["Al 0 0.05 0.05", "Cu 1.798 1.799 0.017", "Cu 1.798 0.015 1.8", "Cu -1.799 0.015 1.799", "Cu -1.798 1.798 0.016", "Cu 0 1.797 -1.777", "Cu 0 -1.777 1.798", "Cu 1.795 0.005 -1.789", "Cu -1.795 -1.789 0.004", "Cu -1.795 0.005 -1.789", "Cu 1.795 -1.79 0.004", "Cu 0 -1.785 -1.786", "Cu 0 3.549 0.025", "Cu 0 0.023 3.551", "Cu 3.587 0.002 0.002", "Cu -3.587 0.002 0.002", "Cu 0 -3.576 0.003", "Cu 0 0.004 -3.577"], "the atom and its nearest at the top, from its first site": ["Al 0 0.894 0.894", "Cu -1.963 1.814 -0.025", "Cu 1.962 1.814 -0.026", "Cu 1.963 -0.026 1.813", "Cu -1.962 -0.027 1.814", "Cu 0 -1.694 1.75", "Cu 0 3.482 0.038", "Cu 0 1.75 -1.695", "Cu 0 0.038 3.483", "Cu -1.775 -1.744 0.007", "Cu 1.775 3.532 1.78", "Cu 1.775 1.779 3.533", "Cu -1.774 1.779 3.533", "Cu -1.775 3.533 1.78", "Cu 1.774 0.009 -1.745", "Cu -1.775 0.009 -1.745", "Cu 1.775 -1.745 0.008", "Cu 0 3.546 3.546", "Cu 0 -1.758 -1.758"]}, "run_times": ["r²SCAN relaxation of the perfect crystal (1 atoms): 4 s on 8 vCPUs (AMD EPYC).", "r²SCAN relaxations and nudged elastic band in the DFT code (63 atoms): 1,253 s on 16 vCPUs (AMD EPYC).", "r²SCAN single points along a jump, with their models in local orbitals, in the DFT code (63 atoms): 2,272 s on 16 vCPUs (Intel Xeon).", "PBEsol stresses of the perfect crystal, for its volume, in the DFT code (1 atoms): 5 s on 8 vCPUs (AMD EPYC).", "PBEsol single points along a jump, with their models in local orbitals, in the DFT code (63 atoms): 607 s on 16 vCPUs (AMD EPYC).", "RPBE stresses of the perfect crystal, for its volume, in the DFT code (1 atoms): 6 s on 8 vCPUs (AMD EPYC).", "RPBE single points along a jump, with their models in local orbitals, in the DFT code (63 atoms): 621 s on 16 vCPUs (Intel Xeon 6975P-C).", "LAK stresses of the perfect crystal, for its volume, in the DFT code (1 atoms): 6 s on 8 vCPUs (AMD EPYC).", "LAK single points along a jump, with their models in local orbitals, in the DFT code (63 atoms): 742 s on 16 vCPUs (Intel Xeon 6975P-C).", "r²SCAN residual resistivity in the DFT code (63 atoms): 71 s on 16 vCPUs (AMD EPYC)."]}